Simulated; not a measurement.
{"formula": "Cu2MgSiS4", "space_group": "Pmn2_1", "property": "the gap and the moments in a hybrid functional", "method": {"name": "a hybrid functional, starting from the crystal as relaxed in r²SCAN", "program": "dft", "settings": {"hybrid": "r2SCANh"}, "run_in": "r²SCANh", "as_run": ["The DFT code calculated the crystal as relaxed in r²SCAN, with no atom moved, in r²SCANh, which has 10% exact exchange at every range, with the rest of exchange and correlation from r²SCAN."], "in_general": "Bands and any moments are made self-consistent in the hybrid from the ground state's magnetic order, with atoms held and without spin–orbit coupling. The less a crystal screens, the more exact exchange it needs. In our tests against 125 nonmagnetic solids' measured gaps, HSE06 was mostly nearer where PBE0 gave under 5 eV, which averaged 0.5 too wide. PBE0 was nearer above. Beyond 6.5 eV both fell short. The DFT code gives the levels and the moments, and our own scripts find the band edges among them."}, "notes": ["The DFT code calculated the crystal as relaxed in r²SCAN, with no atom moved, in r²SCANh, which has 10% exact exchange at every range, with the rest of exchange and correlation from r²SCAN."], "structure": {"cell": {"a": 7.543, "b": 6.406, "c": 6.17}, "sites": [["Cu", "4b", 0.2479, 0.1766, 0], ["Mg", "2a", 0, 0.3439, 0.4897], ["Si", "2a", 0, 0.678, 0.9919], ["S", "2a", 0, 0.3587, 0.889], ["S", "2a", 0, 0.6953, 0.3389], ["S", "4b", 0.2284, 0.8379, 0.8691]], "relaxed_in": "r²SCAN", "starting_structure": "a measured one from the Crystallography Open Database"}, "values": {"band_gap_by_r²SCANh_in_eV": 2.95}, "notes_on_the_results": {"notes": ["Band gap (r²SCANh): 2.95 eV, direct, at Γ. r²SCAN's own gap is 2.22 eV, and direct."]}, "run_times": {"this_calculation": ["r²SCANh single point with band energies (16 atoms, 36 k-points, bands at 6 k-points): 33 s on 16 vCPUs (AMD EPYC)."]}}